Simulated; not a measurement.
{"material": "amorphous SiO₂/largely crystalline HfO₂ with an oxide layer of 50% Be and 50% Mg, at 10.9×10¹⁴ cations/cm²", "family": "thinner and thicker dipole layers between amorphous silica and largely crystalline hafnia", "design": {"dopant": "Be", "codopant": "Mg", "share": 50, "cations": 12}, "added_cations_1e14_per_cm2": {"Be": 5.44, "Mg": 5.44}, "method": "Learned potentials made this structure. NEP89 quenched the two films, and PET-MAD relaxed them, and then, with every mass set to 25 u, melted the middle of the stack at 5000 K, held it at 3200 K for 4.5 ps, cooled it to 1400 K in 9 ps and then to 100 K, and relaxed it. r²SCAN at 500 eV (PAW, Γ point, dipole correction) then relaxed it for up to 12 steps, towards 0.12 eV/Å. Atoms tagged 0 stayed where the potentials put them, and those tagged 2 moved as one body. The undoped stacks' and crystalline oxides' values were calculated beforehand in the DFT code, with the same PAW files. A threshold shift is the vacuum step of a blank, which is the same stack with a layer of HfO₂, less this stack's. The blank's layer has as many cations as this one. What HSE06 adds to the blank is taken from a blank with eight. No cell was tested for whether bonds still join the silica to the hafnia.", "check_against_measurements": "At this dose the method failed its check. With La, Al and Y, mean shifts from the blank were 0.37 V off, where predicting no shift gives 0.29, though the three came out in the measured order. From the stack with no layer, which wasn't the check's zero, they were 0.20 V off. The measured values were interpolated or scaled from other doses, and the other elements and quantities are unchecked at this one. No measured shift was compared for Be. Measured with Mg alone, in other stacks: −0.2 V (Ritzenthaler et al., ICICDT 2015) and −0.5 V (Sato et al., VLSI Symposium 2008), both at unknown doses.", "limits": "There is no silicon channel, gate metal or fixed charge, and the layer was put at the interface by hand. The potentials have no explicit long-range electrostatics. PET-MAD's energies favour large dipoles more than r²SCAN's do, so it probably exaggerates differences between layers. The slab's free faces can set its gap. The melt's height is fixed by an assumed volume for each oxide, which the added thickness mostly repeats.", "note": "This is one small glass. Its step scatters from glass to glass by 0.6 to 1.2 V, depending on the layer, so only the mean of many is a prediction. A state's shares are as the DFT code divides it among the atoms, and another division would give other shares.", "zero_of_the_shifts": "The blank only adds HfO₂ to HfO₂, which should shift nothing, yet its vacuum step lies 0.41 ± 0.05 V from that of the stack with no layer, for an unknown cause. So the zero of these shifts is unsure by about that much, and those from the blank were mostly more negative than the measured ones. This layer's mean shift is negative from the blank and positive from the stack with no layer, so the calculation doesn't show which way it moves a threshold.", "threshold_shift_of_all_cells_V": {"mean": -0.399, "standard_error": 0.084, "cells": 128, "mean_from_the_stack_with_no_layer": 0.011}, "r2SCAN": {"vacuum_step_hafnia_less_silica_eV": -1.869, "slab_gap_eV": 3.52, "highest_filled_state_shares": {"Si": 0.01, "O": 0.94, "Hf": 0.01, "Mg": 0.03, "Be": 0.02}, "lowest_empty_state_shares": {"Si": 0.0, "O": 0.39, "Hf": 0.61, "Mg": 0.0, "Be": 0.0}, "threshold_shift_V": 0.107, "largest_force_left_eV_per_angstrom": 0.101, "dopants": {"Be": {"effective_coordination_number": 2.93, "oxygen_bond_angstrom": 1.564, "share_of_its_oxygens_on_Si": 0.44, "share_of_its_oxygens_on_Hf": 0.44}, "Mg": {"effective_coordination_number": 4.49, "oxygen_bond_angstrom": 2.042, "share_of_its_oxygens_on_Si": 0.48, "share_of_its_oxygens_on_Hf": 0.52}}, "Si_O_Si_bridges": 42, "oxygens_on_one_Si": 13, "O_O_bonds": 0}, "structure_from_the_learned_potentials": {"cell_angstrom": [10.5, 10.5, 28.0], "elements": "Si O O Si O O O O O O O O O O Si O O O O Si O Si O Si O O O Si O O Si O Si Si O O O O O Si O O Si Si Si Si Si O O O O O O Si Si O O O Si Si Si Si O O O O O O Si Si O O O O Hf O O Hf Hf O O Hf O O O O O Hf Hf O O Hf Hf O O Hf O O O O O Hf O O O Hf Hf Hf O O Hf O O O Hf O O O O O O O O Hf O Hf Hf Hf Hf O O O O O O O O Hf Hf Hf Hf O O O O Mg O Be Mg Be O O O O Be Mg O O Be O Mg O Be Be Mg O Mg O", "tags": "100111110011010010000000101011011001100100010100000110010011110011111001221221222221111112221121211121212221121212221122112211212111221212221111111111111111111111111111", "positions_angstrom": [[5.976, 5.865, 9.704], [6.033, 1.217, 6.185], [3.886, 8.082, 8.501], [3.539, 6.519, 11.592], [6.992, 1.03, 14.428], [0.355, 7.23, 11.667], [10.005, 0.357, 9.795], [6.631, 4.607, 10.508], [4.447, 2.524, 7.911], [1.002, 2.716, 5.148], [4.565, 0.811, 13.296], [8.502, 3.292, 11.896], [8.086, 0.843, 7.87], [1.495, 7.618, 9.61], [3.244, 1.565, 8.441], [6.092, 9.52, 7.717], [0.286, 4.63, 11.517], [9.304, 9.105, 7.919], [6.905, 5.936, 5.913], [1.547, 9.244, 5.752], [5.449, 5.414, 8.164], [9.769, 4.477, 8.38], [0.288, 3.91, 7.28], [2.596, 6.413, 5.875], [10.17, 3.598, 15.464], [10.462, 9.365, 5.472], [7.858, 9.669, 10.041], [6.982, 0.121, 6.887], [2.345, 5.61, 10.965], [4.717, 6.402, 10.56], [2.14, 1.703, 5.763], [1.002, 8.382, 13.742], [7.031, 4.04, 12.033], [4.805, 9.402, 8.688], [7.857, 9.764, 5.819], [9.406, 3.359, 9.487], [1.294, 9.922, 11.481], [8.753, 5.523, 7.69], [1.642, 5.239, 5.277], [5.73, 1.86, 13.775], [5.622, 3.816, 6.012], [9.032, 7.354, 5.856], [8.516, 5.862, 6.126], [1.046, 4.437, 15.423], [4.952, 2.414, 6.361], [10.495, 0.406, 11.33], [9.152, 8.893, 6.284], [4.192, 6.049, 5.855], [2.104, 0.169, 5.211], [2.278, 7.878, 5.17], [9.487, 4.816, 5.265], [2.772, 1.902, 9.924], [9.657, 10.476, 12.633], [5.515, 5.344, 6.528], [2.284, 7.912, 8.252], [5.295, 9.363, 10.256], [2.138, 6.531, 7.43], [2.01, 1.713, 7.399], [8.813, 10.273, 8.903], [1.391, 8.419, 12.116], [0.878, 6.223, 10.446], [9.87, 3.397, 11.071], [3.814, 0.082, 8.279], [1.738, 9.137, 7.355], [0.092, 5.598, 9.224], [0.381, 2.037, 11.371], [6.916, 7.231, 9.915], [3.273, 6.761, 18.89], [6.766, 8.69, 10.685], [0.465, 4.179, 5.69], [3.65, 2.209, 5.413], [6.929, 5.147, 13.153], [7.194, 10.164, 22.786], [1.946, 3.152, 22.803], [7.181, 8.435, 18.766], [1.947, 10.157, 22.791], [4.39, 6.65, 22.852], [2.047, 8.436, 18.637], [5.819, 3.153, 21.312], [9.634, 3.156, 22.849], [7.194, 3.16, 22.779], [0.574, 10.158, 21.319], [9.636, 6.66, 22.843], [2.974, 8.06, 11.785], [0.548, 8.505, 17.188], [8.589, 3.056, 19.006], [6.187, 1.308, 17.038], [5.089, 3.154, 17.175], [7.523, 4.852, 18.688], [1.946, 6.66, 22.802], [4.39, 3.147, 22.847], [0.576, 3.159, 21.328], [2.136, 5.052, 18.742], [8.991, 4.798, 17.23], [9.959, 4.907, 21.034], [4.648, 10.209, 17.402], [1.982, 8.405, 20.84], [0.779, 10.144, 19.213], [6.056, 10.239, 19.195], [5.884, 8.468, 17.236], [7.231, 8.407, 20.834], [9.979, 10.325, 16.99], [9.957, 8.409, 21.028], [0.75, 6.614, 19.108], [1.986, 4.91, 20.846], [8.489, 8.408, 22.416], [3.238, 1.4, 22.425], [7.483, 1.382, 18.665], [3.763, 1.9, 17.965], [7.232, 4.915, 20.83], [2.039, 1.289, 18.754], [4.389, 10.15, 22.85], [8.519, 9.949, 18.383], [9.635, 10.158, 22.842], [8.485, 1.408, 22.413], [7.229, 1.408, 20.828], [3.673, 0.332, 15.816], [4.938, 2.799, 14.937], [9.958, 1.411, 21.029], [4.703, 1.401, 21.028], [3.276, 10.078, 18.862], [1.143, 5.24, 16.894], [4.708, 4.904, 21.037], [3.238, 8.4, 22.425], [6.081, 3.144, 19.034], [4.737, 6.64, 17.399], [8.486, 4.907, 22.417], [2.897, 1.695, 14.389], [5.82, 10.153, 21.317], [1.111, 3.215, 19.082], [8.475, 6.92, 18.443], [3.743, 4.611, 17.669], [1.982, 1.412, 20.84], [4.706, 8.401, 21.034], [4.78, 6.15, 15.45], [7.196, 6.659, 22.796], [2.252, 3.399, 15.248], [0.577, 6.658, 21.325], [5.825, 6.654, 21.322], [3.241, 4.901, 22.43], [10.051, 6.639, 17.225], [6.038, 6.64, 19.186], [4.124, 8.363, 14.114], [6.197, 5.012, 17.178], [6.095, 2.758, 12.48], [2.035, 4.578, 12.754], [7.409, 3.374, 15.594], [7.465, 1.799, 15.829], [8.025, 10.033, 13.634], [8.749, 4.037, 15.855], [9.748, 6.904, 15.345], [1.146, 5.57, 14.243], [6.744, 8.952, 12.293], [3.757, 5.876, 13.041], [0.144, 10.07, 14.032], [2.719, 9.181, 15.144], [3.325, 8.378, 16.957], [0.796, 1.319, 17.188], [4.225, 6.863, 14.224], [2.562, 2.69, 12.61], [10.058, 2.935, 17.607], [1.504, 0.3, 14.33], [2.162, 2.216, 11.233], [0.349, 6.953, 14.317], [4.778, 9.425, 12.679], [8.679, 1.491, 16.889], [6.142, 4.805, 14.863], [9.495, 9.932, 15.109]]}, "structure_after_r2SCAN": {"cell_angstrom": [10.5, 10.5, 28.0], "elements": "Si O O Si O O O O O O O O O O Si O O O O Si O Si O Si O O O Si O O Si O Si Si O O O O O Si O O Si Si Si Si Si O O O O O O Si Si O O O Si Si Si Si O O O O O O Si Si O O O O Hf O O Hf Hf O O Hf O O O O O Hf Hf O O Hf Hf O O Hf O O O O O Hf O O O Hf Hf Hf O O Hf O O O Hf O O O O O O O O Hf O Hf Hf Hf Hf O O O O O O O O Hf Hf Hf Hf O O O O Mg O Be Mg Be O O O O Be Mg O O Be O Mg O Be Be Mg O Mg O", "tags": "100111110011010010000000101011011001100100010100000110010011110011111001221221222221111112221121211121212221121212221122112211212111221212221111111111111111111111111111", "positions_angstrom": [[6.064, 5.893, 9.642], [6.033, 1.217, 6.185], [3.886, 8.082, 8.501], [3.568, 6.568, 11.43], [6.916, 1.07, 14.225], [0.402, 7.204, 11.654], [10.045, 0.414, 9.704], [6.768, 4.641, 10.39], [4.447, 2.524, 7.911], [1.002, 2.716, 5.148], [4.51, 0.88, 13.074], [8.557, 3.381, 11.918], [8.086, 0.843, 7.87], [1.423, 7.67, 9.573], [3.244, 1.565, 8.441], [6.092, 9.52, 7.717], [0.371, 4.644, 11.424], [9.304, 9.105, 7.919], [6.905, 5.936, 5.913], [1.547, 9.244, 5.752], [5.449, 5.414, 8.164], [9.769, 4.477, 8.38], [0.288, 3.91, 7.28], [2.596, 6.413, 5.875], [10.125, 3.65, 15.22], [10.462, 9.365, 5.472], [7.896, 9.717, 10.05], [6.982, 0.121, 6.887], [2.41, 5.648, 10.756], [4.836, 6.424, 10.534], [2.14, 1.703, 5.763], [1.084, 8.405, 13.63], [7.07, 4.111, 11.94], [4.805, 9.402, 8.688], [7.857, 9.764, 5.819], [9.413, 3.362, 9.484], [1.306, 9.945, 11.376], [8.753, 5.523, 7.69], [1.642, 5.239, 5.277], [5.672, 1.918, 13.566], [5.622, 3.816, 6.012], [9.032, 7.354, 5.856], [8.516, 5.862, 6.126], [1.007, 4.474, 15.226], [4.952, 2.414, 6.361], [10.517, 0.433, 11.237], [9.152, 8.893, 6.284], [4.192, 6.049, 5.855], [2.104, 0.169, 5.211], [2.278, 7.878, 5.17], [9.487, 4.816, 5.265], [2.763, 1.897, 9.911], [9.624, 10.486, 12.492], [5.515, 5.344, 6.528], [2.284, 7.912, 8.252], [5.322, 9.366, 10.245], [2.138, 6.531, 7.43], [2.01, 1.713, 7.399], [8.83, 10.291, 8.88], [1.434, 8.444, 12.004], [0.885, 6.226, 10.389], [9.9, 3.426, 11.054], [3.814, 0.082, 8.279], [1.738, 9.137, 7.355], [0.071, 5.631, 9.181], [0.389, 2.06, 11.339], [6.986, 7.275, 9.814], [3.09, 6.848, 18.669], [6.812, 8.697, 10.637], [0.465, 4.179, 5.69], [3.65, 2.209, 5.413], [6.893, 5.26, 13.002], [6.994, 10.25, 22.509], [1.746, 3.238, 22.526], [7.031, 8.51, 18.496], [1.746, 10.243, 22.514], [4.19, 6.736, 22.575], [1.876, 8.502, 18.375], [5.618, 3.239, 21.035], [9.434, 3.242, 22.572], [6.994, 3.246, 22.502], [0.373, 10.244, 21.042], [9.435, 6.746, 22.566], [3.003, 8.104, 11.593], [0.393, 8.565, 16.938], [8.42, 3.147, 18.747], [6.047, 1.414, 16.788], [4.898, 3.224, 16.93], [7.377, 4.93, 18.402], [1.746, 6.746, 22.525], [4.19, 3.233, 22.57], [0.376, 3.245, 21.051], [1.965, 5.137, 18.5], [8.867, 4.859, 16.95], [9.759, 4.993, 20.757], [4.507, 10.266, 17.178], [1.782, 8.491, 20.563], [0.573, 10.24, 18.923], [5.87, 10.32, 18.929], [5.741, 8.543, 16.978], [7.03, 8.493, 20.558], [9.85, 10.401, 16.825], [9.757, 8.495, 20.751], [0.558, 6.688, 18.846], [1.785, 4.996, 20.57], [8.288, 8.494, 22.14], [3.038, 1.486, 22.148], [7.31, 1.471, 18.406], [3.603, 1.955, 17.714], [7.032, 5.001, 20.553], [1.877, 1.374, 18.489], [4.189, 10.236, 22.573], [8.341, 10.032, 18.168], [9.435, 10.244, 22.565], [8.285, 1.494, 22.136], [7.029, 1.494, 20.551], [3.586, 0.368, 15.575], [4.865, 2.853, 14.724], [9.758, 1.497, 20.752], [4.502, 1.487, 20.751], [3.082, 10.151, 18.602], [1.024, 5.333, 16.659], [4.508, 4.99, 20.76], [3.038, 8.486, 22.148], [5.903, 3.225, 18.778], [4.566, 6.717, 17.182], [8.286, 4.993, 22.14], [2.834, 1.759, 14.221], [5.62, 10.239, 21.04], [0.93, 3.294, 18.818], [8.291, 6.998, 18.11], [3.613, 4.702, 17.502], [1.782, 1.498, 20.563], [4.506, 8.487, 20.757], [4.644, 6.201, 15.259], [6.995, 6.745, 22.519], [2.226, 3.43, 15.182], [0.376, 6.744, 21.048], [5.624, 6.74, 21.045], [3.041, 4.987, 22.153], [9.905, 6.706, 16.921], [5.864, 6.712, 18.912], [4.08, 8.442, 13.925], [6.074, 5.043, 16.892], [6.094, 2.838, 12.306], [2.098, 4.666, 12.595], [7.376, 3.438, 15.272], [7.379, 1.893, 15.58], [7.97, 10.044, 13.489], [8.693, 4.11, 15.546], [9.688, 6.914, 15.03], [1.164, 5.593, 14.055], [6.762, 8.925, 12.243], [3.71, 5.94, 12.892], [0.042, 10.208, 13.876], [2.612, 9.229, 14.897], [3.185, 8.428, 16.727], [0.67, 1.393, 16.916], [4.15, 6.95, 14.043], [2.567, 2.802, 12.494], [9.904, 3.012, 17.347], [1.406, 0.41, 14.104], [2.112, 2.273, 11.169], [0.346, 6.966, 14.05], [4.778, 9.485, 12.499], [8.552, 1.561, 16.669], [6.083, 4.904, 14.693], [9.416, 9.973, 14.942]]}, "run_times": ["melt and quench of 2 cells with the learned potential PET-MAD, 64 runs (168 atoms): 2,767 to 6,503 s each on 4 vCPUs (AMD EPYC, Intel Xeon).", "r²SCAN relaxation, 128 runs (168 atoms): 121 to 727 s each on 16 vCPUs (AMD EPYC, Intel Xeon).", "HSE06 single point, 4 runs (168 atoms): 395 to 955 s each on 16 vCPUs (AMD EPYC, Intel Xeon)."]}